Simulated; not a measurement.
{"fragment": "O", "formula": "O", "covered_by": "CO*, 10 in the cell, or 8.6 a nm²", "face": "NiSi(111)", "about": "Part of a network of reactions for the thermal atomic layer deposition of NiSi on itself. The slab was cut from the crystal at rev-vdW-DF2's lattice (a = 5.156, b = 3.364, c = 5.600 Å), and is 8.2 Å thick, with its lowest 57% of atoms held and Ni and Si outermost. In rev-vdW-DF2 it had the lowest surface energy, by only 1 to 3%, of 39 endings of 9 low-index faces that aren't polar, each in its smallest cell, at chemical potentials midway between those of the film's equilibria with its two neighbouring solids. In rev-vdW-DF2's tests of this slab with Cl, CO and an adatom, a finer k-mesh than the energies' moved an energy of adsorption by up to 0.01 eV (0.8%), a wider cell (where the site was the same) by 0.009 eV (0.7%), and more held layers by 0.03 eV (2.3%), where the percentages are of those energies' mean size.", "method": "Plane-wave PAW DFT in our DFT code. rev-vdW-DF2 made the structures and vibrations, from starts that learned potentials proposed, and r²SCAN+rVV10, optB88-vdW and RPBE are single points on those structures. optB88-vdW is close kin to rev-vdW-DF2, so their agreement shows little. RPBE has no dispersion, so it binds large fragments too weakly, to the slab and to each other. A star marks what is adsorbed. Energies are electronic, with no zero-point energy unless they say so. PET-MAD ran with D3 dispersion. The slab is Ni42Si48, with its lowest 51 atoms held, in a cell of 1.16 nm² by 25 Å, with a dipole correction. Its k-mesh is 2×2 shifted for structures and 3×3 shifted for energies, which are extrapolated from a Gaussian smearing of 0.2 eV. Each energy had a search for lower electronic states. rev-vdW-DF2's also tested for a magnet, and the other methods have spin only where it found one. In a bond or a structure the slab's atoms are marked (s) and the layer's (l), and z is from the slab's highest atom under the layer alone. Atoms count as bonded within 1.22 times the sum of their covalent radii plus 0.1 Å, and hollows of different stacking aren't told apart. Wavenumbers are with the slab held still, so by the reduced mass the stretch of a bond to one of its atoms is too low, by up to about half where that atom is much the lighter. The layer is held still too, so the stretch of a heavy atom's bond to one of its light atoms can be several times too low. The layer's copies are spectators, and whatever the equation names is added to them. Every structure has that same count, which stay whole on the slab but are arranged anew, and its energy is taken against the layer alone, as its own search arranged it, which needn't be the lowest way. What is added can squeeze the spectators into the rest of a small cell, which can cost more than on a wide face at this coverage. Only a metal atom that is added, bare or in a complex, may bond to spectators, and not if one of its ligands is their like. Any other bond to one counts as another species, and so as another step. Whether such a layer would form, or last at a process's temperature, isn't tested here.", "the_layer_alone_in_rev-vdW-DF2": {"copies_by_their_bonds": {"C to 1 Ni": 6, "C to 2 Si": 2, "C to 1 Ni and 3 Si; O to 1 Si": 2}, "it_rebuilds_the_face": "It moves atoms of the slab by up to about 0.8 Å."}, "known_errors": ["Against 9 binding energies of H, O and small molecules on Ru, Rh and Ir, derived from measurements, the mean absolute error was 0.33 eV (29% of the mean size) in rev-vdW-DF2, 0.49 (43%) in r²SCAN+rVV10, 0.33 (29%) in optB88-vdW and 0.29 (25%) in RPBE. In rev-vdW-DF2, all of them were too strong. RPBE's error is mostly that of NH₃ and two alkanes, which it binds too weakly or not at all. In rev-vdW-DF2, 7 differences between them of over 0.2 eV (0.61 on average) were 25% off, and 100% had the right sign. So rev-vdW-DF2 missed our pass mark (0.2 eV and 25%, with differences under 50% off and 85% right in sign). Trends between faces are barely tested. No measured case had a halogen, a precursor or a large ligand, or was on Mo or a compound.", "That check is of clean faces. Among spectators only two values were checked, water's binding among O on Ru and CO's barrier to burning among O on Rh (with 0.44 of a layer, against the measured 0.5), and the mean absolute error was 0.18 eV (20% of the mean size) in rev-vdW-DF2, 0.33 (37%) in r²SCAN+rVV10, 0.18 (21%) in optB88-vdW and 0.27 (30%) in RPBE. These are too few for a pass.", "A lower arrangement may exist. A fragment that is no step's reactant has seldom had such a start.", "Of 161 random states and tops on covered faces, a search twice as long from another seed found one lower by over 0.1 eV for 29 (18%), by 1.12 eV at most, and only a higher one for 25. It found one for 1 of the 2 that had none.", "In 14 random cases with no spin in the narrower cells, VASP's r²SCAN+rVV10 gave the saddles' heights over their two ends within 0.008 eV of this program's on average (1.0% of their mean size), and 0.04 eV at worst."], "search": "The learned potential PET-MAD relaxed 118 starts, and then 64 changes to the lowest. Some were set aside, as it bonded to a spectator (7 starts); one of the slab's atoms left its site (2 starts); a spectator rose out of contact with the slab (1 start); two spectators came within bonding distance (1 start). Another learned potential relaxed the lowest again. DFT relaxed 4 of the proposed structures.", "reaction": "H2O(g) → O* + H2(g)", "its_energy_eV": {"covered": {"rev-vdW-DF2": -1.05, "r²SCAN+rVV10": -1.25, "optB88-vdW": -1.11, "RPBE": -0.51, "range": "0.74 eV, 76% of their mean size (0.20 eV without RPBE)", "signs": "agree"}, "clean": {"rev-vdW-DF2": -1.29, "r²SCAN+rVV10": -1.41, "optB88-vdW": -1.39, "RPBE": -0.91}}, "rise_from_the_clean_face_eV": {"rev-vdW-DF2": 0.24, "r²SCAN+rVV10": 0.16, "optB88-vdW": 0.28, "RPBE": 0.4, "range": "0.24 eV, 89% of their mean size (0.12 eV without RPBE)", "signs": "agree"}, "in_rev-vdW-DF2": {"bonded": "O to 2 Si", "bonded_on_the_clean_face": "O to 2 Si", "bonds_to_the_slab_Å": {"O1–Si(s)": [1.68, 1.71]}, "bader_charge_e": -1.61, "work_function_eV": {"the_layer_alone": 5.61, "with_it": 5.67}, "wavenumbers_cm-1": "269 566 629", "to_the_nearest_spectators_Å": ["O1–O(l) 2.55", "O1–C(l) 3.00", "O1–C(l) 3.02"], "structure_Å": "O1 0.00 0.00 0.80; Si(s) -0.98 0.11 -0.57; Si(s) 1.45 0.68 0.20; O(l) 1.42 2.08 1.19; C(l) -2.72 -1.14 1.32; C(l) -2.14 1.97 1.60"}, "notes_on_the_results": {"doubts": ["O*, with the layer, moves an atom of the slab by about 1.28 Å, so it doesn't simply lie on the face as that was cut."]}, "run_times": ["a search for a fragment's layers with the learned potential PET-MAD (132 atoms): 4,384 s on 16 vCPUs (AMD EPYC).", "anneals by molecular dynamics, and relaxations with a learned potential, and not DFT (110 atoms): 133 s on one shared H100.", "relaxations with a learned potential, and not DFT, 2 runs (110 to 111 atoms): 1 to 2 s each on one shared H100.", "rev-vdW-DF2 relaxation of a slab in our DFT code, 9 runs (110 to 111 atoms): 96 to 277 s each on 16 vCPUs (AMD EPYC, Intel Xeon).", "rev-vdW-DF2 single point on a slab in our DFT code, with a search for lower electronic states, 3 runs (110 to 111 atoms): 34 to 906 s each on 16 vCPUs (AMD EPYC, Intel Xeon).", "a search for a fragment's poses with the learned potential PET-MAD (91 atoms): 83 s on 16 vCPUs (AMD EPYC).", "a search for a fragment's poses among spectators with the learned potential PET-MAD (111 atoms): 538 s on 16 vCPUs (AMD EPYC).", "r²SCAN+rVV10 single point on a slab in our DFT code, with a search for lower electronic states, 2 runs (110 to 111 atoms): 161 to 182 s each on 16 vCPUs (AMD EPYC).", "optB88-vdW single point on a slab in our DFT code, with a search for lower electronic states, 2 runs (110 to 111 atoms): 76 to 83 s each on 16 vCPUs (AMD EPYC, Intel Xeon).", "RPBE single point on a slab in our DFT code, with a search for lower electronic states, 2 runs (110 to 111 atoms): 45 to 148 s each on 16 vCPUs (AMD EPYC, Intel Xeon).", "rev-vdW-DF2 force constants of an adsorbate by finite differences in our DFT code (111 atoms): 354 s on 16 vCPUs (Intel Xeon)."]}